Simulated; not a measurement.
{"property": "migration barrier of a dopant or an impurity", "host": "AlN", "host_structure": "wurtzite", "guest": "As", "defect": "interstitial As", "charge": -1, "unpaired_electrons": 0, "choice_of_charge": "A rough first look in r²SCAN tried the charges +5, +3, +1 and −1. This one was taken as the lowest of those over part of the gap. It needn't be the stable one at a given Fermi level.", "definition": "The highest point of the lowest path that was found on which the guest can travel without end in at least one direction, counted from the defect's lowest form (a form is a relaxed local minimum), at a fixed charge and spin. As for diffusion in equilibrium, the path needn't pass through that form, though a guest that starts there has to get out of it first. The guest may take a host atom's site while that atom stays beside it (within 3.3 Å for the lowest form, unless the path has a lower one, and about 4.7 Å on the way, or 0.3 Å more in the larger cell). It leaves out the energy to form the defect, and any trapping at others.", "method": "Plane-wave PAW DFT in our DFT code, on the host's r²SCAN lattice, with the supercell fixed and all atoms free. Forms were relaxed from many starts and joined by climbing-image elastic bands, in r²SCAN at 420 eV, in 96 sites with one mean-value k-point. The search then went on from its low forms and hops in 300 sites with the Γ point. In all it took 129 relaxations and 116 bands in r²SCAN. r²SCAN's barrier is from single points on the deciding structures, at 520 eV with one mean-value k-point. HSE06's adds to each of those the change from r²SCAN to HSE06 in the 96-site cell, where both relaxed the forms and the bands. HSE06 had no search of its own. The barrier has no spin polarisation. Single points at 420 eV, with the searches' k-points, then tested the lowest form and the highest saddle against r²SCAN's triplet and, if that lay under 2.5 eV above, against a start with opposite spins. Warnings about magnetism can come from those. A charged cell has a uniform background, and no correction, which would nearly cancel in a barrier. There is no zero-point, thermal, spin–orbit or added dispersion term.", "known_errors": "Against measured barriers of interstitials, r²SCAN missed 13 in covalent semiconductors, mostly silicon, by 0.11 eV on average (at worst 0.75 too low); 5 of H, Li and He in TiO₂, SnO₂ and In₂O₃ by 0.42 eV on average (at worst 1.15 too low); and 10 loosely measured ones, most in nitrides, by 0.43 eV on average (at worst 1.15 too low). HSE06 did about as well. None was of a halogen or in HfO₂, ZrO₂ or Al₂O₃, and a measured barrier can include trapping or be along a harder direction. The search can miss a lower form or path. A second one, with other random starts and twice the effort, moved 3 of 97 barriers by over 0.1 eV. VASP, on the same structures, came within 0.02 eV of 18 r²SCAN barriers of closed-shell defects in hosts with a gap, on average, and 0.11 at worst.", "migration_barrier_eV": {"r2SCAN": 1.64, "HSE06": 1.67}, "r2SCAN_barrier_is_for_travel": "in all three dimensions", "directions": {"about": "These are r²SCAN's as relaxed, and those by extent count from form A. Directions and planes are in the conventional cell, and stand for their equivalents, which together may span more dimensions than one path does. All but the lowest had a lighter search, and so are upper bounds.", "r2SCAN_barriers_by_extent_of_travel_eV": {"in all three dimensions": 1.62}}, "path": {"about": "Structures and energies here are r²SCAN's as relaxed, before the final single points, and energies count from form A. A letter stands for all of a form's copies by symmetry, and a hop may be taken either way. Up to five of the lowest forms are listed, with those on the path. Other atoms than those named may lie well off their sites.", "forms": {"A": {"r2SCAN_energy_eV": 0.0, "is": "As 0.4 Å from a site of N, with a displaced N atom 1.9 Å from it. Nearest to the guest are 1 N at 1.86 Å and 2 Al at 2.21 to 2.22 Å."}, "B": {"r2SCAN_energy_eV": 0.09, "is": "As on a site of N, with a displaced N atom 3.3 Å from it. Nearest to the guest are 4 Al at 2.23 to 2.26 Å."}, "C": {"r2SCAN_energy_eV": 0.43, "is": "As on a site of N, with a displaced N atom 3.3 Å from it. Nearest to the guest are 4 Al at 2.23 to 2.27 Å."}, "D": {"r2SCAN_energy_eV": 0.56, "is": "As on a site of N, with a displaced N atom 3.1 Å from it. Nearest to the guest are 4 Al at 2.22 to 2.24 Å."}, "E": {"r2SCAN_energy_eV": 0.61, "is": "As on a site of N, with a displaced N atom 3.0 Å from it. Nearest to the guest are 4 Al at 2.21 to 2.26 Å."}, "F": {"r2SCAN_energy_eV": 0.93, "is": "As 0.3 Å from a site of N, with a displaced N atom 1.8 Å from it. Nearest to the guest are 1 N at 1.81 Å and 2 Al at 2.19 Å."}, "G": {"r2SCAN_energy_eV": 1.3, "is": "As 0.8 Å from a site of N, with a displaced N atom 1.9 Å from it. Nearest to the guest are 1 N at 1.87 Å and 3 Al at 2.11 to 2.30 Å."}}, "hops": [{"hop": 1, "between": ["A", "G"], "largest_moves": "As by 1.8 Å, N by 1.2 Å and Al by 1.1 Å", "r2SCAN_energies_along_it_eV": [0.0, 0.15, 0.5, 0.86, 1.18, 1.62, 1.47, 1.3], "is_the_highest": true}, {"hop": 2, "between": ["G", "F"], "largest_moves": "N by 1.2 Å and As by 0.6 Å", "r2SCAN_energies_along_it_eV": [1.3, 1.36, 1.12, 0.95, 0.93]}, {"hop": 3, "between": ["A", "A"], "largest_moves": "N by 1.7 Å and As by 0.4 Å", "r2SCAN_energies_along_it_eV": [0.0, 0.24, 0.7, 0.38, 0.08, 0.0]}], "a_sequence_of_hops_that_repeats": [1, 2, 2, 1, 3], "at_the_highest_saddle": "Nearest to the guest are 1 N at 1.93 Å, 1 Al at 2.11 Å, 3 Al at 2.31 to 2.35 Å and 1 N at 2.34 Å."}, "r2SCAN_as_relaxed_by_sites_in_the_supercell_eV": {"96": 1.75, "300": 1.62, "96, for the larger cell's form and saddle": 1.77}, "structures": {"about": "The cells are the host's r²SCAN ones. The atoms are those within 4.5 Å of the guest, in Å from it, as r²SCAN relaxed them. The saddle needn't lie beside the lowest form.", "space_group": "P6_3mc (186)", "conventional_cell_ang": [[3.107, 0.0, 0.0], [-1.553, 2.69, 0.0], [0.0, 0.0, 4.978]], "supercell_ang": [[0.0, 0.0, 14.935], [15.533, 0.0, 0.0], [-7.767, 13.452, 0.0]], "lowest_form": ["As 0.00 0.00 0.00", "N 1.05 -0.61 1.42", "Al -1.68 0.97 1.06", "Al 0.28 -0.16 -2.20", "Al 0.25 -2.19 1.13", "Al 2.02 0.88 1.13", "N -1.39 0.80 -2.26", "N -3.05 -0.11 0.36", "N -1.43 2.69 0.36", "N 1.88 0.81 -2.33", "N 0.24 -2.04 -2.33", "N -1.36 -2.88 0.39", "N 1.82 2.61 0.39", "Al 0.33 -0.19 3.21", "Al -2.88 -0.12 -1.54", "Al -1.34 2.56 -1.54", "N -1.36 0.78 2.88", "Al -1.30 -2.79 -1.53", "Al 1.77 2.52 -1.53", "N 3.43 -0.06 0.30", "N 1.77 -2.94 0.30", "Al 0.21 3.45 0.96", "Al -2.88 -1.91 0.96", "Al 3.34 -0.10 -1.58", "Al 1.76 -2.84 -1.58", "N 1.94 0.94 3.06", "N 0.16 -2.15 3.06", "Al 3.17 -1.83 0.96", "N -2.87 -1.92 -2.13", "N 0.22 3.45 -2.13", "N 3.31 -1.91 -2.16", "Al -1.40 0.81 -4.13"], "highest_saddle": ["As 0.00 0.00 0.00", "N -1.27 -0.73 -1.25", "Al 1.75 1.01 -0.58", "Al -0.61 -0.35 2.20", "N 1.10 0.63 1.97", "Al -0.66 -2.24 -0.26", "Al -2.27 0.54 -0.25", "N -0.65 -2.25 1.71", "N -2.28 0.56 1.71", "Al -0.66 -0.38 -2.92", "N 2.87 -0.34 -1.01", "N 1.14 2.66 -1.01", "Al 2.47 -2.06 -0.29", "Al -0.55 3.18 -0.29", "N 0.95 -3.04 -0.90", "N -2.15 2.35 -0.90", "Al 2.58 -0.34 2.27", "Al 1.00 2.41 2.27", "N 0.98 0.57 -3.33", "N 2.52 -2.11 1.62", "N -0.57 3.24 1.62", "Al 0.95 -3.03 2.22", "Al -2.15 2.34 2.22", "Al 2.60 -0.35 -2.87", "Al 0.99 2.43 -2.87", "N -2.21 -3.15 -0.85", "N -3.84 -0.34 -0.85", "N -0.57 -2.19 -3.47", "N -2.18 0.60 -3.47", "N -0.61 -0.35 4.12", "Al 0.96 -3.03 -2.80", "Al -2.14 2.35 -2.80", "Al -3.70 -2.14 -0.28", "Al 4.30 0.55 -0.27", "Al 2.63 3.45 -0.27", "Al -2.19 -3.08 2.25", "Al -3.76 -0.36 2.25", "N 4.13 0.57 1.62", "N 2.56 3.29 1.62"]}, "warnings_in_any_run_including_those_set_aside": {"cutoff_below_recommended": "The cutoff of 420 eV is below the recommended 500 eV.", "neb_end_point": "The last end point is at least 0.029 eV higher than another geometry on the same side of the energy maximum, so the barrier from this end point is underestimated.", "lost_moment": "An atom or the cell lost its initial magnetic moment."}, "run_times": ["a first look at one charge, with several r²SCAN relaxations side by side, in our DFT code (97 atoms): 164 s on 16 vCPUs (AMD EPYC).", "a stretch of the search, which is many r²SCAN relaxations and elastic bands, in our DFT code, 3 runs (97 to 301 atoms): 1,543 to 5,972 s each on 16 vCPUs (AMD EPYC).", "r²SCAN single point, in our DFT code, 2 runs (97 atoms): 12 to 13 s each on 16 vCPUs (AMD EPYC).", "r²SCAN single point, at the higher cutoff and on the finer mesh, in our DFT code, 3 runs (301 atoms): 56 to 58 s each on 16 vCPUs (AMD EPYC, Intel Xeon).", "relaxations in r²SCAN and then in HSE06, in our DFT code, 2 runs (97 atoms): 53 to 66 s each on 16 vCPUs (AMD EPYC).", "elastic bands in r²SCAN and then in HSE06, with their ends' relaxations, in our DFT code (97 atoms): 299 s on 16 vCPUs (AMD EPYC).", "HSE06 single point, in our DFT code (97 atoms): 36 s on 16 vCPUs (AMD EPYC).", "r²SCAN single points that test a closed shell against spin-polarised states, in our DFT code, 3 runs (97 to 301 atoms): 37 to 160 s each on 16 vCPUs (AMD EPYC)."]}